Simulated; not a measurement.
{"formula": "Ba2Ag2In", "space_group": "P4/mbm", "property": "optical response and colour of a metal", "method": {"name": "r²SCAN", "program": "dft", "known_error": "In our tests on 21 metals, its reflectance near 633 nm missed the measured one by 4 percentage points in the median, but by 19 to 28 in copper, TiN and AuAl₂, and in an earlier test by 38 in VN."}, "notes": ["The spectrum is that of independent particles, without local fields or spin–orbit coupling. The free electrons' damping isn't calculated, but taken as 0.1 eV. The transitions between bands are smeared by 0.1 eV, and their lifetimes, which would smooth peaks and dips, are left out.", "A reflectance is a flat surface's at normal incidence, and the colour is that of its mirror reflection in daylight. They and ε are means over polarisations. The film is free-standing and has that mean ε, and the sunlight is AM1.5G. The sphere is far smaller than the wavelength, and a value for a range is a mean over photon energy. The dip is the lowest clear local minimum from 390 to 750 nm, and its place is only rough.", "r²SCAN puts the filled d bands of Ag too high, so any transitions from them begin too low, in a true metal by some tenths of an eV.", "The lowest plasmon is taken as the first energy at which ε₁ rises through zero with an ε₂ under 2, or under 5 if that zero is sharp. The strongest peak of energy loss can lie far higher."], "values": {"unscreened_plasma_energy_of_free_electrons_eV": 3.61, "polarisation_of_plasmon_and_onset": "none, as they are those of the mean ε", "lowest_plasmon_eV": 7.74, "interband_onset_eV": null, "reflectance_percent": {"450 nm": 44, "550 nm": 47, "633 nm": 56, "650 nm": 57}, "permittivity_at_633_nm": {"ε1": -6.1, "ε2": 11}, "dip_in_reflectance": {"wavelength_nm": 400, "reflectance_percent": 43}, "interband_ε2": {"0.5 eV": 62, "0.75 eV": 29, "1 eV": 24, "1.25 eV": 16, "1.5 eV": 14, "2 eV": 9.7, "3 eV": 7.4, "5 eV": 3.1}, "plasmonic_quality_−ε1/ε2_at_633_nm": 0.58, "colour_CIELAB": {"L*": 75, "a*": 4, "b*": 4, "C*": 6}, "sunlight_absorbed_by_an_opaque_piece_percent": 41, "daylight_through_a_10_nm_film_percent": 43, "width_of_hyperbolic_range_eV": 0.0, "absorption_of_a_small_sphere_in_water_um2_per_um3": {"400 to 700 nm": 29, "700 to 1350 nm": 8.7}, "mean_interband_ε2_from_800_to_2500_nm": 25}, "structure": {"cell": {"a": 8.492, "c": 4.531}, "sites": [["Ba", "4g", 0.1843, 0.6843, 0], ["Ag", "4h", 0.3832, 0.8832, 0.5], ["In", "2b", 0, 0, 0.5]], "relaxed_in": "r²SCAN", "starting_structure": "a calculated one from the Alexandria database"}, "ground_state": {"method": "r²SCAN", "program": "dft", "energy_above_hull_meV_per_atom": 82, "magnetic_order": "none"}, "notes_on_the_results": {"notes": ["With the transitions between bands, the lowest plasmon lies at 7.74 eV, where the mean ε₁ rises through zero and ε₂, with the free electrons' part, is 1.5. By axis, the lowest plasmons are: 7.69 eV across c and 7.41 eV (a zero at 2.25 eV is too damped) along c.", "The mean ε₂ of the transitions between bands is already over 1 at 0.3 eV, the lowest energy that is looked at, so no onset is given. A clear window, in which it stays under 1 just above the plasmon, is looked for only where the plasmon lies under 5 eV.", "At 633 nm, by axis, ε is −8.3 + 13i across c and −1.7 + 6.3i along c. Depending on the polarisation, it reflects 63% across c and 42% along c, a contrast of 21 points.", "Between 0.5 and 5 eV, a small sphere of it in water absorbs with its most prominent peak at 4.04 eV, where its cross-section for each volume is 107 μm² per μm³ and ε is −2.5 + 3.2i for the polarisation that absorbs most. The sphere's plasmon needs ε₁ near −3.5 and a small ε₂.", "From 2.25 eV to 3.28 eV, ε₁ is negative for one polarisation and positive for another, and that is the widest of several such stretches. But to count as hyperbolic it has to be larger in size than ε₂ in both, and no such range is 0.05 eV wide. Within that stretch it comes nearest at 2.64 eV, where ε is −4.7 + 7.0i across c and 2.3 + 7.1i along c.", "The remaining notes are on the crystal's structure and ground state.", "Another structure of this formula, one from Alexandria in space group Immm, lies 53 meV per atom below the crystal."]}, "run_times": {"this_property": ["r²SCAN single point with independent-particle optics (10 atoms, 180 k-points, 45-point k-mesh for the optics, 182 bands, k·p interpolation between the k-points): 75 s on 4 vCPUs (Intel Xeon)."]}}